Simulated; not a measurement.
{"formula": "Sr2Nb2O7", "space_group": "Cmc2_1", "property": "relaxed structure and ground state", "method": {"name": "r²SCAN+D3", "program": "dft", "in_general": "The crystal is relaxed with density functional theory in a plane-wave PAW code, using r²SCAN+D3, with spin. That is r²SCAN, a meta-GGA functional, with the D3(BJ) correction for dispersion forces. DFT starts from a learned potential's guess (PET-MAD or PET-OMat) where that lies near the starting structure, and from the starting structure too where the guess goes far. A few collinear magnetic orders are tried wherever a moment survives, and the relaxation keeps the starting symmetry unless such an order lowers it. All this is at 0 K, for perfectly ordered crystals, without zero-point energy, spin–orbit coupling or a Hubbard U. D3 adds an attraction between pairs of atoms, whose strength goes by their elements and their numbers of neighbours. It is used with Becke–Johnson damping and without its three-body term. D4 has one, but its pair terms differ too, since they depend on charges and have other fitted numbers. In the binding between layers, chains or molecules, that difference outweighed the triples in about half of 38 crystals that we compared. For some elements the pairs' strength can change abruptly with the number of neighbours, which put steps of up to 75 meV per atom in the energies of their measured crystals as we scaled the cells. Such steps turned up with Cr, Mn, Fe, Co, Ni, Ge, Mo, Tc, Ru, Pd, In, Sn, W, Re, Tl and Pb, though seldom with some of them."}, "structure": {"cell": {"a": 3.956, "b": 26.676, "c": 5.713}, "sites": [["Sr", "4a", 0, 0.0516, 0], ["Sr", "4a", 0, 0.2067, 0.4302], ["Nb", "4a", 0, 0.3377, 0.4655], ["Nb", "4a", 0, 0.4416, 0.998], ["O", "4a", 0, 0.0488, 0.5238], ["O", "4a", 0, 0.1511, 0.0015], ["O", "4a", 0, 0.2845, 0.6768], ["O", "4a", 0, 0.3, 0.201], ["O", "4a", 0, 0.3884, 0.7958], ["O", "4a", 0, 0.4075, 0.3032], ["O", "4a", 0, 0.492, 0.7476]], "relaxed_in": "r²SCAN+D3", "starting_structure": "a measured one from the Crystallography Open Database", "before_relaxation": {"space_group": "Cmc2_1", "cell": {"a": 3.933, "b": 26.726, "c": 5.683}, "sites": [["Sr", "4a", 0, 0.0516, 0], ["Sr", "4a", 0, 0.2059, 0.437], ["Nb", "4a", 0, 0.3381, 0.4685], ["Nb", "4a", 0, 0.4423, 0.9971], ["O", "4a", 0, 0.05, 0.5283], ["O", "4a", 0, 0.15, 0.0103], ["O", "4a", 0, 0.287, 0.6873], ["O", "4a", 0, 0.299, 0.2033], ["O", "4a", 0, 0.387, 0.8023], ["O", "4a", 0, 0.408, 0.2983], ["O", "4a", 0, 0.493, 0.7493]]}}, "values": {"volume_Å3_per_atom": 13.7, "density_g_per_cm3": 5.21, "formation_energy_eV_per_atom": -3.229, "band_gap_eV": 3.22, "least_direct_gap_eV": 3.41, "magnetic_order": "none"}, "measured": ["Measured at an unlisted temperature: a = 3.933 Å, b = 26.726 Å and c = 5.683 Å (Ishizawa et al., Acta Crystallographica B 31, 1912, 1975; COD 2106522). The relaxed volume is 0.9% larger. In the measured cell, the relaxed fractional coordinates put every atom within 0.08 Å of its measured place."], "notes_on_the_results": {"notes": ["Relaxed Sr₂Nb₂O₇: space group Cmc2_1, 22 atoms in the primitive cell, 13.70 Å³ per atom, 5.21 g/cm³", "Neighbours: Sr1 has 12 O at 2.52 to 3.05 Å [SrO₁₂ cuboctahedron]. Sr2 has 9 O (7 at 2.46 to 2.86 and 2 at 3.31 Å) [1 more O at 3.58 Å]. Nb1 has 6 O at 1.82 to 2.32 Å [NbO₆ octahedron, uneven bonds, angles 80 to 100°]. Nb2 has 6 O (5 at 1.83 to 2.00 and 1 at 2.27 Å) [NbO₆ octahedron, uneven bonds, angles 79 to 102°]. O1 has 2 Nb at 2.00 Å (163° apart) and 3 Sr (1 at 2.68, 1 at 2.72 and 1 at 2.99 Å). O2 has 2 Nb at 2.01 Å (159° apart) and 2 Sr at 2.66 and 2.86 Å. O3 has 1 Nb at 1.86 Å and 3 Sr (2 at 2.46 and 1 at 2.51 Å). O4 has 1 Nb at 1.82 Å and 3 Sr (2 at 2.52 and 1 at 2.81 Å). O5 has 2 Nb at 1.83 and 2.32 Å (165° apart) and 4 Sr (2 at 3.05 and 2 at 3.31 Å). O6 has 2 Nb at 1.97 and 2.08 Å (144° apart) and 2 Sr at 2.52 Å. O7 has 2 Nb at 1.96 and 2.27 Å (172° apart) and 4 Sr (2 at 2.70 and 2 at 2.92 Å). The shortest Sr–Nb distance is 3.47 Å, Nb–Nb 3.85 Å and Sr–Sr 3.96 Å.", "Formation energy: −3.229 eV per atom, from fcc Sr (space group Fm-3m, ferromagnetic in r²SCAN+D3, unlike the real metal; the moments lower it by about 8 meV per atom), bcc Nb (space group Im-3m) and O₂ molecules.", "Magnetism: no moments survive from a start with parallel spins.", "Band gap (r²SCAN+D3): 3.22 eV, indirect, from the zone-boundary point k = (0.5, 0.5, 0) to Γ. The least direct gap is 3.41 eV, at Γ. Here k is in the reciprocal axes of the conventional cell."]}, "run_times": {"this_calculation": ["r²SCAN+D3 single point (22 atoms, 40 k-points, spin-polarised): 38 s on 4 vCPUs (AMD EPYC).", "r²SCAN+D3 single point (22 atoms, 160 k-points): 10 s on 16 vCPUs (AMD EPYC).", "r²SCAN+D3 relaxation (22 atoms, 40 k-points, 8 steps): 12 s on 16 vCPUs (AMD EPYC).", "r²SCAN+D3 single point with band energies (22 atoms, 40 k-points, bands at 62 k-points): 10 s on 16 vCPUs (AMD EPYC).", "r²SCAN+D3 single point with band energies (22 atoms, 40 k-points, bands at 10 k-points): 39 s on 4 vCPUs (AMD EPYC).", "s-dftd3, D3 dispersion energies at several volumes (22 atoms): 1 s on 4 vCPUs (Intel Xeon).", "Together these used 14 vCPU-minutes."]}}